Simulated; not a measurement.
{"formula": "CsNaB2Br8", "space_group": "P-3", "property": "refractive index and optical absorption", "method": {"name": "r²SCAN+rVV10 by independent particles, moved to HSE06's gap, without excitons, local fields, phonons or spin–orbit coupling", "program": "dft", "known_error": "In our tests on 54 crystals with direct gaps over 1.2 eV, it missed the refractive index measured below the gap by 3% on average, while Abbe numbers were about a quarter too high, and absorption near the edge was often only half the measured."}, "notes": ["The onsets rest on HSE06's gap, which is too narrow in such halides, and leave out excitons, which lower a real edge and so take back part of that error. In our tests on five, that gap lay from 1.5 eV under the measured edge of absorption to 0.3 above it.", "The remaining notes are on the crystal's structure and ground state.", "The gap of a halide in r²SCAN+rVV10 is typically 25 to 35% too narrow, by our tests."], "caution": "Some of these results are doubtful; see the notes after them.", "values": {"refractive_index_at_long_wavelengths": 1.8, "electronic_permittivity": 3.25, "refractive_index_at_589_nm": 1.83, "refractive_index_at_589_nm_by_polarisation": {"across c": 1.84, "along c": 1.83}, "birefringence_at_long_wavelengths": 0.013, "birefringence_at_589_nm": 0.014, "abbe_number": 38, "onset_of_direct_absorption_at_1_per_μm_eV": 6.06, "onset_above_band_gap_eV": 0.11, "onset_of_direct_absorption_at_10_per_μm_eV": 6.3, "direct_absorption_at_589_nm_per_μm": 0, "efficiency_of_an_ideal_solar_cell_0.5_μm_thick_by_direct_absorption_percent": 0.0}, "structure": {"cell": {"a": 6.465, "c": 9.554}, "sites": [["Cs", "1a", 0, 0, 0], ["Na", "1b", 0, 0, 0.5], ["B", "2d", "1/3", "2/3", 0.2449], ["Br", "2d", "1/3", "2/3", 0.0338], ["Br", "6g", 0.0249, 0.3814, 0.3134]], "relaxed_in": "r²SCAN+rVV10", "starting_structure": "a calculated one from the Alexandria database"}, "ground_state": {"method": "r²SCAN+rVV10", "program": "dft", "energy_above_hull_meV_per_atom": 5, "magnetic_order": "none"}, "notes_on_the_results": {"notes": ["Every transition is moved up by 0.72 eV, which makes the least direct gap 5.96 eV, as in HSE06. That is also its band gap.", "The transition across r²SCAN+rVV10's least direct gap, at Γ, is weak: its Kane energy 2|p|²/m is 0.05 eV, as a mean over polarisations (0.08 across c and 0.00 along c). That is summed over the 2 transitions within about 0.03 eV of the lowest. The first transition at that point whose mean Kane energy is 1 eV or more lies 0.26 eV higher.", "The polarisations' onsets lie close together: their spread, from where one reaches 1 per μm to where all do, is 0.02 eV.", "Up to 13 eV, the mean ε₂, smoothed by 0.1 eV, has peaks of 5.2 at 8.5 eV, 5.8 at 9.6 eV and 5.0 at 11.1 eV.", "Spin–orbit coupling, which is left out, narrows the least direct gap by 0.14 eV, and may move the onsets by as much."]}, "run_times": {"this_property": ["HSE06 single point with band energies (12 atoms, 18 k-points, bands at 4 k-points): 29 s on 16 vCPUs (Intel Xeon).", "r²SCAN+rVV10 single point with independent-particle optics (12 atoms, 48 k-points, 102 bands, k·p interpolation between the k-points): 56 s on 4 vCPUs (Intel Xeon).", "r²SCAN+rVV10 single point with independent-particle optics (12 atoms, 48 k-points, 1 k-point for the optics, 34 empty bands): 28 s on 4 vCPUs (Intel Xeon).", "Together these used 13 vCPU-minutes."]}}